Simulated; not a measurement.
{"material": "amorphous SiO₂/largely crystalline HfO₂ with an oxide layer of 75% Ho and 25% Ba", "family": "dipole layers between amorphous silica and largely crystalline hafnia", "design": {"dopant": "Ba", "codopant": "Ho", "share": 75}, "added_cations_1e14_per_cm2": {"Ba": 1.81, "Ho": 5.44}, "method": "Learned potentials made this structure. NEP89 quenched the two films, and PET-MAD relaxed them, and then, with every mass set to 25 u, melted the middle of the stack at 5000 K, held it at 3200 K for 4.5 ps, cooled it to 1400 K in 9 ps and then to 100 K, and relaxed it. r²SCAN in our DFT code at 500 eV (PAW, Γ point, dipole correction) then relaxed it for up to 12 steps, towards 0.12 eV/Å. Atoms tagged 0 stayed where the potentials put them, and those tagged 2 moved as one body. The undoped stacks' and crystalline oxides' values were calculated beforehand in our DFT code, with the same PAW files. A threshold shift is the vacuum step of a blank, which is the same stack with a layer of HfO₂, less this stack's. The learned potential is poor for open 4f shells, so it melted Y in place of Ho, and only the DFT relaxation tells the two apart. There Ho is trivalent, with its 4f electrons held in the core, so their levels are left out of the gap.", "check_against_measurements": "This method missed its check: for six elements, differences between mean shifts were 0.32 V off, where 0.25 was allowed and predicting no change gives 0.44. That supports a large change's direction, and not its size. The other quantities are unchecked. No measured shift was compared for Ba. No measured shift was compared for Ho.", "limits": "There is no silicon channel, gate metal or fixed charge, and the layer was put at the interface by hand. The potentials have no explicit long-range electrostatics. PET-MAD's energies favour large dipoles more than r²SCAN's do, so it probably exaggerates differences between layers. The slab's free faces can set its gap. The melt's height is fixed by an assumed volume for each oxide, which the added thickness mostly repeats.", "note": "This is one small glass. Its step scatters from glass to glass by 0.6 to 1.2 V, depending on the layer, so only the mean of many is a prediction. A state's shares are as our DFT code divides it among the atoms, and another division would give other shares.", "caution": "Some of these results are doubtful; see the notes after them.", "zero_of_the_shifts": "The blank only adds HfO₂ to HfO₂, which should shift nothing, yet its vacuum step lies 0.26 ± 0.05 V from that of the stack with no layer, for an unknown cause. So the zero of these shifts is unsure by about that much, and those from the blank were mostly more negative than the measured ones.", "threshold_shift_of_all_cells_V": {"mean": -0.553, "standard_error": 0.078, "cells": 128, "mean_from_the_stack_with_no_layer": -0.289}, "r2SCAN": {"vacuum_step_hafnia_less_silica_eV": -0.91, "slab_gap_eV": 4.28, "highest_filled_state_shares": {"O": 0.95, "Si": 0.0, "Hf": 0.05, "Ho": 0.0, "Ba": 0.0}, "lowest_empty_state_shares": {"O": 0.5, "Si": 0.01, "Hf": 0.44, "Ho": 0.05, "Ba": 0.0}, "threshold_shift_V": -0.649, "largest_force_left_eV_per_angstrom": 0.426, "dopants": {"Ba": {"effective_coordination_number": 5.84, "oxygen_bond_angstrom": 2.775, "share_of_its_oxygens_on_Si": 0.55, "share_of_its_oxygens_on_Hf": 0.73}, "Ho": {"effective_coordination_number": 4.88, "oxygen_bond_angstrom": 2.25, "share_of_its_oxygens_on_Si": 0.3, "share_of_its_oxygens_on_Hf": 0.7}}, "Si_O_Si_bridges": 42, "oxygens_on_one_Si": 12, "O_O_bonds": 0}, "structure_from_the_learned_potentials": {"cell_angstrom": [10.5, 10.5, 29.0], "elements": "O O Si O O O O Si Si O O Si O O O Si O O Si Si Si O O Si O O O Si O O Si Si O O O O O Si Si O O O Si Si O O Si O O Si O O O O O O O O O Si O Si Si O O O O Si Si O O Si O Hf O Hf O Hf Hf O O Hf Hf O O O O Hf O O O O O O O Hf O Hf O Hf O Hf O O Hf O O Hf O O O Hf O Hf O O O O O Hf O O O Hf O O O O Hf Hf O Hf Hf Hf O O O Hf O O O O O Hf O Ho O O O Ho Ho O O Ho Ba Ba O Ho O O O O Ho", "tags": "0111010001010011100100100000110011000100101011101110101000011010111101111122111211212222112221121111121221112222222211111211121212211212222112221111111111111111111", "positions_angstrom": [[2.293, 9.936, 7.04], [7.989, 0.736, 9.845], [4.115, 7.806, 11.276], [2.62, 4.933, 11.006], [10.026, 10.475, 7.246], [7.859, 4.102, 14.192], [7.614, 9.796, 5.937], [3.198, 8.731, 6.446], [0.568, 2.601, 8.514], [6.305, 0.404, 13.225], [9.346, 1.275, 5.149], [5.222, 0.07, 12.114], [1.461, 1.271, 8.521], [9.196, 4.045, 5.28], [4.462, 3.337, 10.299], [6.463, 6.627, 9.577], [5.391, 3.956, 15.132], [6.15, 9.936, 8.092], [1.002, 10.329, 7.94], [5.852, 3.865, 10.952], [3.392, 6.002, 7.322], [3.493, 7.612, 7.599], [7.215, 3.018, 10.735], [0.441, 7.893, 5.646], [5.853, 1.203, 6.131], [0.282, 7.858, 7.287], [1.754, 5.787, 7.389], [6.083, 5.442, 6.588], [7.972, 7.27, 9.906], [5.552, 0.251, 10.538], [0.398, 6.431, 8.098], [9.341, 2.633, 6.069], [6.288, 5.331, 10.492], [3.797, 0.861, 12.28], [2.081, 8.043, 5.374], [0.166, 2.857, 6.972], [4.703, 9.292, 5.964], [3.125, 4.162, 9.692], [6.062, 10.117, 6.476], [10.09, 9.16, 5.065], [2.564, 1.097, 16.043], [6.029, 2.026, 8.592], [1.76, 2.244, 15.237], [9.2, 10.286, 5.84], [0.871, 9.442, 9.298], [1.707, 3.582, 9.118], [1.144, 9.045, 10.821], [9.614, 5.577, 7.502], [1.272, 10.345, 11.83], [2.389, 0.386, 12.917], [9.713, 2.685, 9.419], [6.267, 6.156, 8.031], [5.557, 3.996, 12.578], [4.55, 5.86, 6.121], [2.605, 8.285, 10.86], [10.116, 6.56, 5.134], [7.469, 5.895, 5.815], [5.995, 3.833, 6.592], [8.076, 2.392, 7.049], [6.446, 0.579, 9.259], [4.866, 8.947, 12.24], [9.087, 5.544, 5.926], [8.582, 2.155, 10.464], [3.85, 4.76, 8.292], [10.227, 8.305, 11.326], [9.207, 5.813, 11.733], [5.18, 7.56, 10.059], [9.433, 6.967, 10.672], [6.465, 2.39, 7.074], [9.309, 2.185, 11.915], [0.159, 6.529, 9.655], [6.319, 4.549, 13.932], [6.309, 3.898, 20.214], [8.008, 3.952, 19.172], [4.658, 0.482, 21.926], [8.15, 1.744, 23.505], [3.991, 6.676, 12.419], [0.978, 5.798, 15.974], [9.314, 1.937, 17.02], [6.396, 2.895, 23.934], [1.67, 7.681, 16.579], [4.59, 10.086, 19.708], [9.896, 4.33, 22.402], [0.99, 2.374, 19.108], [4.657, 5.732, 21.92], [9.903, 0.453, 23.879], [1.146, 0.487, 21.921], [4.652, 6.991, 23.502], [9.757, 4.502, 20.131], [4.29, 8.931, 16.0], [9.905, 8.145, 23.932], [8.153, 8.46, 22.119], [4.654, 8.459, 22.113], [3.767, 1.381, 19.475], [3.283, 6.126, 14.967], [4.65, 1.744, 23.505], [0.307, 4.473, 17.319], [2.29, 7.707, 18.519], [9.964, 0.292, 18.083], [4.099, 4.921, 16.495], [2.704, 9.67, 13.93], [1.147, 1.744, 23.504], [7.911, 5.882, 18.569], [1.147, 3.211, 22.112], [1.149, 6.995, 23.498], [4.294, 8.129, 18.849], [9.685, 6.715, 16.052], [1.085, 4.435, 19.129], [6.406, 0.454, 23.876], [4.65, 3.206, 22.11], [2.899, 5.702, 23.864], [9.902, 9.582, 22.405], [8.145, 5.737, 21.921], [2.898, 4.325, 22.4], [8.147, 3.21, 22.114], [1.141, 5.735, 21.919], [2.557, 3.662, 15.39], [2.67, 9.554, 20.306], [5.669, 10.299, 17.986], [5.673, 8.39, 17.303], [6.379, 6.151, 14.14], [2.9, 8.142, 23.93], [1.882, 9.702, 18.004], [4.452, 3.195, 19.688], [0.697, 6.794, 19.293], [6.4, 5.702, 23.878], [6.475, 9.802, 20.369], [6.4, 8.144, 23.935], [2.071, 9.608, 15.875], [6.405, 9.577, 22.408], [8.158, 0.486, 21.923], [1.155, 0.416, 19.511], [8.278, 10.479, 19.645], [6.398, 4.329, 22.404], [5.464, 6.332, 16.846], [9.897, 2.896, 23.932], [2.9, 0.453, 23.872], [8.151, 6.992, 23.506], [2.899, 2.894, 23.93], [4.696, 3.498, 17.788], [0.787, 5.14, 14.009], [1.152, 8.462, 22.108], [9.896, 5.703, 23.874], [2.903, 9.578, 22.405], [8.229, 0.695, 16.014], [9.612, 4.193, 12.961], [8.239, 8.683, 18.664], [8.08, 3.62, 17.16], [0.165, 2.321, 15.551], [7.703, 5.801, 16.267], [4.788, 7.632, 14.262], [2.88, 4.254, 20.201], [0.217, 9.736, 15.278], [9.095, 7.018, 19.936], [5.543, 1.365, 15.881], [9.016, 0.144, 13.423], [1.784, 1.762, 13.614], [9.185, 8.998, 16.646], [8.214, 1.885, 19.017], [2.588, 5.635, 17.764], [7.218, 8.205, 16.026], [10.039, 9.779, 20.339], [2.862, 4.889, 13.147]]}, "structure_after_r2SCAN": {"cell_angstrom": [10.5, 10.5, 29.0], "elements": "O O Si O O O O Si Si O O Si O O O Si O O Si Si Si O O Si O O O Si O O Si Si O O O O O Si Si O O O Si Si O O Si O O Si O O O O O O O O O Si O Si Si O O O O Si Si O O Si O Hf O Hf O Hf Hf O O Hf Hf O O O O Hf O O O O O O O Hf O Hf O Hf O Hf O O Hf O O Hf O O O Hf O Hf O O O O O Hf O O O Hf O O O O Hf Hf O Hf Hf Hf O O O Hf O O O O O Hf O Ho O O O Ho Ho O O Ho Ba Ba O Ho O O O O Ho", "tags": "0111010001010011100100100000110011000100101011101110101000011010111101111122111211212222112221121111121221112222222211111211121212211212222112221111111111111111111", "positions_angstrom": [[2.293, 9.936, 7.04], [7.993, 0.72, 9.811], [4.096, 7.724, 11.295], [2.654, 4.961, 10.938], [10.026, 10.475, 7.246], [7.785, 3.692, 14.099], [7.614, 9.796, 5.937], [3.198, 8.731, 6.446], [0.568, 2.601, 8.514], [6.369, 0.326, 13.15], [9.346, 1.275, 5.149], [5.249, -0.038, 12.096], [1.461, 1.271, 8.521], [9.196, 4.045, 5.28], [4.422, 3.256, 10.219], [6.435, 6.586, 9.593], [5.31, 3.592, 15.066], [6.15, 9.936, 8.092], [1.002, 10.329, 7.94], [5.806, 3.782, 10.889], [3.392, 6.002, 7.322], [3.493, 7.612, 7.599], [7.213, 2.994, 10.712], [0.441, 7.893, 5.646], [5.853, 1.203, 6.131], [0.282, 7.858, 7.287], [1.754, 5.787, 7.389], [6.083, 5.442, 6.588], [7.935, 7.241, 9.921], [5.562, 0.187, 10.521], [0.398, 6.431, 8.098], [9.341, 2.633, 6.069], [6.236, 5.266, 10.481], [3.828, 0.755, 12.278], [2.081, 8.043, 5.374], [0.166, 2.857, 6.972], [4.703, 9.292, 5.964], [3.12, 4.141, 9.656], [6.062, 10.117, 6.476], [10.09, 9.16, 5.065], [2.441, 0.762, 15.929], [6.029, 2.026, 8.592], [1.656, 1.964, 15.185], [9.2, 10.286, 5.84], [0.89, 9.397, 9.258], [1.691, 3.59, 9.103], [1.15, 9.0, 10.782], [9.614, 5.577, 7.502], [1.278, 10.344, 11.704], [2.385, 0.283, 12.838], [9.688, 2.694, 9.368], [6.267, 6.156, 8.031], [5.439, 3.802, 12.501], [4.55, 5.86, 6.121], [2.595, 8.222, 10.856], [10.116, 6.56, 5.134], [7.469, 5.895, 5.815], [5.995, 3.833, 6.592], [8.076, 2.392, 7.049], [6.443, 0.568, 9.253], [4.894, 8.844, 12.249], [9.087, 5.544, 5.926], [8.58, 2.138, 10.416], [3.85, 4.76, 8.292], [10.219, 8.29, 11.292], [9.166, 5.821, 11.743], [5.146, 7.501, 10.055], [9.41, 6.956, 10.667], [6.465, 2.39, 7.074], [9.343, 2.177, 11.839], [0.134, 6.501, 9.652], [6.246, 4.192, 13.877], [5.878, 3.212, 19.982], [7.654, 3.311, 19.078], [4.212, -0.29, 21.647], [7.704, 0.972, 23.226], [3.997, 6.571, 12.408], [0.831, 5.42, 15.823], [9.317, 1.478, 17.021], [5.95, 2.123, 23.654], [1.496, 7.282, 16.389], [4.184, 9.517, 19.486], [9.45, 3.557, 22.123], [0.408, 1.735, 18.623], [4.211, 4.959, 21.641], [9.457, -0.319, 23.6], [0.701, -0.285, 21.642], [4.206, 6.219, 23.223], [9.433, 3.817, 19.927], [4.162, 8.6, 15.896], [9.46, 7.372, 23.653], [7.707, 7.688, 21.839], [4.209, 7.686, 21.834], [3.24, 0.773, 19.292], [3.36, 5.822, 14.872], [4.205, 0.972, 23.226], [0.05, 4.07, 17.095], [2.02, 7.26, 18.347], [9.595, -0.413, 17.951], [3.998, 4.606, 16.399], [2.603, 9.499, 13.773], [0.702, 0.972, 23.224], [7.665, 5.248, 18.444], [0.701, 2.439, 21.833], [0.703, 6.222, 23.219], [4.015, 7.694, 18.501], [9.452, 6.258, 15.844], [0.708, 4.076, 18.927], [5.961, -0.319, 23.597], [4.204, 2.433, 21.831], [2.454, 4.93, 23.585], [9.457, 8.809, 22.126], [7.7, 4.965, 21.642], [2.453, 3.552, 22.12], [7.702, 2.438, 21.835], [0.696, 4.963, 21.639], [2.341, 3.434, 15.414], [2.254, 8.789, 20.024], [5.572, 9.96, 17.97], [5.692, 7.991, 17.213], [6.396, 5.769, 14.133], [2.454, 7.37, 23.651], [1.628, 9.3, 17.786], [4.026, 2.566, 19.406], [0.349, 6.195, 19.038], [5.955, 4.93, 23.599], [6.041, 8.949, 20.126], [5.954, 7.371, 23.656], [2.007, 9.245, 15.694], [5.96, 8.805, 22.128], [7.712, -0.286, 21.644], [0.709, -0.177, 19.245], [7.75, 9.825, 19.345], [5.953, 3.556, 22.125], [5.475, 5.937, 16.793], [9.452, 2.123, 23.653], [2.454, -0.32, 23.593], [7.706, 6.219, 23.227], [2.453, 2.121, 23.651], [4.394, 2.98, 17.572], [0.775, 4.902, 13.843], [0.706, 7.689, 21.829], [9.451, 4.931, 23.595], [2.457, 8.805, 22.126], [8.209, 0.273, 15.89], [9.508, 4.125, 12.872], [7.683, 8.052, 18.198], [7.916, 3.023, 17.074], [0.044, 1.899, 15.443], [7.622, 5.146, 16.223], [4.952, 7.391, 14.253], [2.427, 3.564, 19.921], [0.118, 9.311, 15.123], [8.757, 6.536, 19.686], [5.572, 0.95, 15.736], [9.101, 0.13, 13.38], [1.778, 1.64, 13.541], [8.92, 8.602, 16.282], [7.929, 1.272, 18.945], [2.399, 5.255, 17.629], [6.845, 8.081, 15.588], [9.459, 8.874, 20.049], [2.869, 4.745, 13.051]]}, "notes_on_the_results": {"known_limit": "Where our DFT code holds a lanthanide's 4f shell in the core, it uses pslibrary's PAW files with an added f projector. That projector was set by agreement with VASP, so a repeat in VASP isn't wholly independent. "}, "run_times": ["melt and quench of 2 cells with the learned potential PET-MAD, 64 runs (163 atoms): 2,783 to 5,676 s each on 4 vCPUs (AMD EPYC, Intel Xeon).", "r²SCAN relaxation in our DFT code, 128 runs (163 atoms): 131 to 1,271 s each on 16 vCPUs (AMD EPYC, Intel Xeon).", "HSE06 single point in our DFT code, 4 runs (163 atoms): 660 to 1,453 s each on 16 vCPUs (Intel Xeon)."]}